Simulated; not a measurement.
{"formula": "EuV2Al20", "space_group": "Fd-3m", "property": "orbital make-up of the electronic states", "method": {"name": "r²SCAN, with Löwdin's projections of the states", "program": "our DFT code", "known_error": "In our tests on 61 crystals, our DFT code and VASP agreed within 0.05 eV on a centre and 1 point on a share nine times in ten, but another choice of orbitals often changes a share by 10 to 60% of itself, and typically moves a centre by 0.1 eV, or by 0.3 for an early metal's d and 0.7 for a metal's p."}, "notes": ["Our DFT code projects the states on free atoms' orbitals, made orthogonal by Löwdin's method, and our own script averages over energy, so counts and shares are approximate.", "A shell's centre is the mean energy of the middle 80% of its filled states, over all its element's atoms, and its marks are the means around their 10% and 90% points. Its count includes its share of the bonds, so a formally empty shell has one too.", "Energies are from the Fermi level, and states are counted down to −12 eV, or −17 for Eu 5d, V 3d and Al 3p. A shell may have gaps between its marks, so its centre is a mean and needn't be a level. Weight in a distant band can pull a mark far out, and the centre too.", "Densities of states are of both spins, and are converged to about 5%, except beside narrow peaks and in dips. Those at the Fermi level are averaged over about 0.1 eV, so beside a steep edge they take in its tail.", "The rest of the states lies in shells that aren't named, such as most elements' outer s, or in no orbital, as between the atoms. Most metals' empty p shells aren't projected on, so their neighbours' counts and shares take in part of that weight.", "The d shell of Eu is wide enough to take in part of the neighbours' states, so its weight in the filled states and at the Fermi level can be too high.", "These states are calculated without spin–orbit coupling, which would split Eu 4f.", "The remaining notes are on the crystal's structure and ground state.", "r²SCAN puts Eu's filled 4f levels too high, which narrows the gap of a compound of divalent Eu or closes it, and its volume can be 5% too small. It also binds trivalent Eu too weakly, by about 0.6 eV for each Eu atom beyond its usual error, in our test against measurement.", "r²SCAN can choose the wrong magnetic order in a metal."], "caution": "The crystal's structure or ground state is in some doubt; see the notes after the results.", "values": {"filled_shells": {"Eu 5d": {"electrons_per_atom": 2.5, "centre_eV": -3.37, "lower_mark_eV": -7.1, "upper_mark_eV": -1.0}, "Eu 4f": {"electrons_per_atom": 6.8, "centre_eV": -0.83, "lower_mark_eV": -1.1, "upper_mark_eV": -0.6}, "V 3d": {"electrons_per_atom": 4.3, "centre_eV": -2.12, "lower_mark_eV": -4.5, "upper_mark_eV": -0.5}, "Al 3p": {"electrons_per_atom": 2.1, "centre_eV": -4.29, "lower_mark_eV": -8.7, "upper_mark_eV": -1.1}}, "states_at_the_fermi_level_per_eV_per_atom": 0.34, "mean_states_per_eV_per_atom_in_ranges_from_the_fermi_level": {"−1.5 to 0 eV": 0.5, "−0.3 to 0 eV": 0.35, "0 to 0.3 eV": 0.39, "0 to 1.5 eV": 0.49}, "shares_at_the_fermi_level_percent": {"Al 3p": 43, "V 3d": 20, "Eu 4f": 5, "Eu 5d": 4, "the rest": 27}, "states_at_the_fermi_level_per_eV_per_atom_of_its_element": {"Eu 5d": 0.35, "Eu 4f": 0.39, "V 3d": 0.79, "Al 3p": 0.17}}, "structure": {"origin_choice": 2, "cell": {"a": 14.432}, "sites": [["Eu", "8a", 0.125, 0.125, 0.125], ["V", "16d", 0.5, 0.5, 0.5], ["Al", "16c", 0, 0, 0], ["Al", "48f", 0.4867, 0.125, 0.125], ["Al", "96g", 0.0589, 0.0589, 0.326]], "relaxed_in": "r²SCAN", "starting_structure": "a calculated one from the Materials Project"}, "ground_state": {"method": "r²SCAN", "program": "our DFT code", "energy_above_hull_meV_per_atom": 0, "magnetic_order": "ferromagnetic", "kind_of_order_is_decided_in_this_method": false}, "notes_on_the_results": {"notes": ["Within 1.5 eV of the Fermi level the density of states, per eV and atom and averaged over about 0.1 eV, is highest (0.89) at −0.80 eV. It stays above half of that from −1.18 to −0.53 eV. Within 1.5 eV of the Fermi level it is lowest (0.26) at the lower end of that range.", "The remaining notes are on the crystal's structure and ground state.", "The magnetic order is undecided, since the lowest states are too close to rank with confidence."]}, "run_times": {"this_property": ["Our DFT code, r²SCAN single point with density of states (46 atoms, 5×5×5 k-mesh, 8×8×8 k-mesh for the density of states, spin-polarised): 2.1 min on 16 vCPUs (AMD EPYC)."]}}